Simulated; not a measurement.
{"formula": "Li2Sr2ZrS5", "space_group": "C2/m", "property": "effective masses", "method": {"name": "r²SCAN without spin–orbit coupling or phonons, as the bare bands' conductivity masses, averaged over each edge's carriers at 300 K", "program": "The DFT code and BoltzTraP2 26.3.1", "known_error": "In our tests against HSE06 with spin–orbit coupling, r²SCAN's mean masses were 8% off for the electrons of 12 semiconductors and 13% off for the holes of nine, which were mostly too light."}, "notes": ["A carrier's mass is the harmonic mean over directions.", "The distance to the next band is the least at one k-point, among the states within 0.1 eV of the edge.", "Coordinates of k are in the reciprocal axes of the conventional cell.", "The remaining notes are on the crystal's structure and ground state.", "The gap in r²SCAN is typically 20 to 30% too narrow, by our tests."], "values": {"electron_mass_mₑ": 0.6, "electron_masses_by_direction_mₑ": {"along b": 0.27, "at 12° from a": 1.1, "at 12° from the normal to the ab plane": 3.0}, "electron_density_of_states_mass_mₑ": 0.87, "effective_density_of_conduction_states_at_300_K_per_cm3": 2e+19, "conduction_bottom_at": "zone-boundary point k = (1, 0, 0)", "distance_to_the_next_conduction_band_eV": 1.49, "hole_mass_mₑ": 0.77, "hole_masses_by_direction_mₑ": {"at 18° from [101]": 0.34, "along [10−1]": 1.4, "along b": 3.4}, "hole_density_of_states_mass_mₑ": 1.1, "effective_density_of_valence_states_at_300_K_per_cm3": 3.1e+19, "valence_top_at": "Γ", "distance_to_the_next_valence_band_eV": 0.15}, "structure": {"cell": {"a": 13.219, "b": 3.91, "c": 9.733, "beta": 120.7}, "sites": [["Li", "4i", 0.409, 0, 0.6553], ["Sr", "4i", 0.1678, 0, 0.7313], ["Zr", "2a", 0, 0, 0], ["S", "2d", 0, 0.5, 0.5], ["S", "4i", 0.1678, 0, 0.2872], ["S", "4i", 0.3976, 0, 0.066]], "relaxed_in": "r²SCAN", "starting_structure": "a calculated one, made by putting other elements into a structure from the Materials Project or the Crystallography Open Database and relaxing it with the learned potential PET-OMat"}, "ground_state": {"method": "r²SCAN", "program": "dft", "energy_above_hull_meV_per_atom": 25, "magnetic_order": "none"}, "run_times": {"this_property": ["r²SCAN single point with band energies, 2 runs (10 atoms, 48 k-points): 13 s (bands at 69 k-points) and 15 s (bands at 52 k-points) on 4 vCPUs (Intel Xeon).", "r²SCAN single point with band energies, 4 runs (10 atoms, 48 k-points): from 5 s (bands at 293 k-points) to 19 s (bands at 320 k-points) on 16 vCPUs, summing to 40 s.", "BoltzTraP2, band interpolation and Boltzmann transport (10 atoms, 4 bands, 630 irreducible k-points): 23 s on 4 vCPUs (AMD EPYC).", "Together these used 14 vCPU-minutes."]}}